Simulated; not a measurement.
{"material": "Fm-3m Ag(111) on P6₃/mmc Ti₂AlC(0001)", "family": "joints between two conductors", "design": {"substrate": "Ti2AlC", "film": "Ag", "fit": 1}, "method": "One abrupt interface between two stoichiometric slabs in vacuum, at 0 K, with the film strained to the substrate. Indices are on the axes of each space group's standard setting. Each crystal was relaxed beforehand in r²SCAN+rVV10 in VASP. The learned potential PET-MAD ranked its faces and endings, and with D3 chose the arrangement, and but for magnetic metals and some other magnets set the film's thinning and inner displacements and each slab's far face, which DFT holds as they are. r²SCAN+rVV10 in our DFT code (PAW, 480 eV, dipole correction) relaxed up to 6 Å on each side of the interface, and the same atoms of each slab alone, for up to three pairs of endings. The values are those of the pair with the highest work of separation less the cost of its two cuts, which is the potential's less what the bare slabs gain in DFT.", "check_against_measurements": {"summary": "The works were compared with published values for 30 pairs. The 6 pairs of solid elements, whose values rest on estimated surface energies, were 0.27 J/m² off (root mean square), but the 24 of a metal on a carbide, nitride or boride, mostly measured as liquid drops and then raised by 28% (the median by which the solid metals' calculated surface energies exceed their liquids' measured surface tensions), were 1.3 J/m² too high on average, and their differences hardly beat predicting none (1.15 against 1.26 J/m²). The work functions of 41 faces, nearly all of elements, were 0.31 eV off, and 0.11 eV too low on average. Works between other compounds, and the distance, are unchecked. About a fifth of the library was added after this comparison: most of its magnets, ordered alloys and semimetals, every crystal of over 24 atoms, and those with Pr, Nd or a noble gas.", "properties": {"work of separation": {"bar": "missed, with an error in a change of 1.18 J/m², against a bar of 0.45 and 1.44 for predicting no change", "least_change_taken_as_resolved": "1.45 J/m²"}, "contact potential": {"bar": "missed, with an error in a change of 0.41 eV, against a bar of 0.30 and 0.82 for predicting no change", "least_change_taken_as_resolved": "0.45 eV"}}}, "warnings": ["Nothing tests how far the two crystals would react in time, or whether this interface could be grown. Other faces, endings or oxygen contents can give very different values."], "substrate": {"formula": "Ti2AlC", "space_group": "P6_3/mmc", "lattice_lengths_A": [3.052, 3.052, 13.682], "face": "(0001)", "cells_in_the_ending": 1, "outer_planes_before_relaxing": "Ti, C at 1.1 Å, Ti at 2.3 Å", "on_the_relaxed_bare_face": "each element's outermost atom lies at a depth of 0.0 Å for Ti, 1.1 Å for C and 4.6 Å for Al", "bare_work_function_eV": 4.82}, "film": {"formula": "Ag", "space_group": "Fm-3m", "lattice_lengths_A": [4.083, 4.083, 4.083], "face": "(111)", "cells_in_the_ending": 1, "outer_planes_before_relaxing": "Ag, Ag at 2.4 Å", "note": "The lattice lengths are the unstrained crystal's, and the bare levels the strained film's.", "bare_work_function_eV": 4.46}, "fit": "13 cells of Ag(111) on 12 of Ti₂AlC(0001), with [13-4] along [1-100], in 96.8 Å² and 161 atoms; the film is strained by +1.6% and +1.6% in the plane and −1.0% along its normal", "values": {"work_of_separation_J_per_m2": 3.29, "shortest_distance_across_A": 2.62, "contact_potential_eV": -0.36}, "standard_errors": {}, "definitions": {"work_of_separation_J_per_m2": "The energy to part the interface into two relaxed slabs, with the film still strained.", "shortest_distance_across_A": "The shortest distance between an atom of the substrate and one of the film.", "contact_potential_eV": "The film's work function less the substrate's, on the bare faces that join."}, "search": ["the learned potential PET-MAD, with D3's dispersion, relaxed 32 placings of 2 pairs of endings, and has a work of separation of 3.67 J/m² for this one", "Ti₂AlC ends, before relaxing and in one cell of its face, in Ti, C at 1.1 Å, Ti at 2.3 Å"], "other_endings": ["in the same DFT with Ti₂AlC ending in Al, Ti at 2.3 Å, which ranks 1.01 J/m² behind: contact potential +0.19 eV and work of separation 2.31 J/m², with a bare work function of 4.27 eV for Ti₂AlC and Ag–Al nearest across (its joined cell's furthest atom, of Ag, moved 0.41 Å)"], "bonding": "shortest distance across 2.62 Å (Ag–Ti, the film's atom first); contacts within 1.17 times their covalent radii and 0.7 Å of both atoms' shortest: Ag–Ti 32.0 per nm² at 2.62–3.33 Å", "structure": {"cell_A": [[0.0, 10.572, 0.0], [-9.156, -5.286, 0.0], [0.0, 0.0, 38.4]], "symbols": "Al Ti C Ti Al Ti C Ti Al Ti C Ti Al Ti C Ti Al Ti C Ti Al Ti C Ti Al Ti C Ti Al Ti C Ti Al Ti C Ti Al Ti C Ti Al Ti C Ti Al Ti C Ti Al Ti C Ti Al Ti C Ti Al Ti C Ti Al Ti C Ti Al Ti C Ti Al Ti C Ti Al Ti C Ti Al Ti C Ti Al Ti C Ti Al Ti C Ti Al Ti C Ti Al Ti C Ti Ag Ag Ag Ag Ag Ag Ag Ag Ag Ag Ag Ag Ag Ag Ag Ag Ag Ag Ag Ag Ag Ag Ag Ag Ag Ag Ag Ag Ag Ag Ag Ag Ag Ag Ag Ag Ag Ag Ag Ag Ag Ag Ag Ag Ag Ag Ag Ag Ag Ag Ag Ag Ag Ag Ag Ag Ag Ag Ag Ag Ag Ag Ag Ag Ag", "substrate_atoms": 96, "positions_from_the_learned_potential_A": [[-7.62, -0.88, 7.66], [-6.1, -1.76, 9.9], [-7.63, -2.64, 11.06], [-7.63, -0.88, 12.21], [-6.1, -1.76, 14.46], [-7.63, -0.88, 16.7], [-7.64, -2.64, 17.82], [-6.11, -1.78, 18.97], [-4.57, -0.88, 7.66], [-3.05, 8.81, 9.9], [-4.58, 7.93, 11.06], [-4.58, -0.88, 12.21], [-3.05, -1.76, 14.46], [-4.58, -0.9, 16.7], [-4.58, 7.9, 17.84], [-3.08, 8.76, 18.97], [-6.1, 1.76, 7.66], [-4.58, 0.88, 9.9], [-6.1, -0.0, 11.06], [-6.1, 1.76, 12.21], [-4.58, 0.88, 14.46], [-6.1, 1.77, 16.71], [-6.1, -0.01, 17.84], [-4.6, 0.86, 18.98], [-7.62, 4.4, 7.66], [-6.1, 3.52, 9.9], [-7.63, 2.64, 11.06], [-7.63, 4.4, 12.21], [-6.1, 3.52, 14.46], [-7.63, 4.42, 16.71], [-7.62, 2.66, 17.86], [-6.09, 3.55, 18.99], [-3.05, 1.76, 7.66], [-1.52, 0.88, 9.9], [-3.05, -0.0, 11.06], [-3.05, 1.76, 12.21], [-1.53, 0.88, 14.46], [-3.06, 1.75, 16.71], [-3.07, -0.03, 17.86], [-1.58, 0.89, 18.98], [-4.57, 4.4, 7.66], [-3.05, 3.52, 9.9], [-4.58, 2.64, 11.06], [-4.58, 4.4, 12.21], [-3.05, 3.52, 14.46], [-4.57, 4.4, 16.71], [-4.58, 2.64, 17.86], [-3.05, 3.51, 18.98], [-6.1, 7.05, 7.66], [-4.58, 6.17, 9.9], [-6.1, 5.29, 11.06], [-6.1, 7.05, 12.21], [-4.58, 6.17, 14.46], [-6.1, 7.04, 16.7], [-6.11, 5.3, 17.86], [-4.57, 6.14, 18.98], [-9.15, -3.53, 7.66], [-7.63, 6.17, 9.9], [-9.15, 5.29, 11.06], [-9.15, -3.52, 12.21], [-7.63, -4.41, 14.46], [-0.01, 1.76, 16.7], [-0.02, 0.02, 17.86], [-7.65, -4.37, 18.98], [-1.52, 4.4, 7.66], [-9.15, -1.76, 9.9], [-1.52, 2.64, 11.06], [-1.52, 4.4, 12.21], [0.0, 3.52, 14.46], [-1.52, 4.4, 16.71], [-1.53, 2.64, 17.85], [-9.15, -1.76, 18.98], [-3.05, 7.05, 7.66], [-1.52, 6.17, 9.9], [-3.05, 5.29, 11.06], [-3.05, 7.05, 12.21], [-1.53, 6.17, 14.46], [-3.04, 7.03, 16.71], [-3.03, 5.27, 17.86], [-1.48, 6.14, 18.98], [-9.15, 1.76, 7.66], [-7.63, 0.88, 9.9], [-9.15, -0.0, 11.06], [-9.15, 1.76, 12.21], [-7.63, 0.88, 14.46], [-9.14, 1.77, 16.71], [-9.13, -0.0, 17.84], [-7.59, 0.89, 18.98], [-1.52, 9.69, 7.66], [-9.15, 3.52, 9.9], [-1.52, 7.93, 11.06], [-1.52, 9.69, 12.21], [0.0, 8.81, 14.46], [-1.53, 9.68, 16.71], [-1.51, 7.92, 17.88], [-9.15, 3.56, 18.96], [-1.01, 5.25, 30.74], [-2.18, 6.47, 28.41], [-2.65, 4.84, 26.08], [-1.06, 5.28, 23.74], [-2.42, 6.63, 21.44], [-3.12, 3.22, 30.74], [-4.3, 4.43, 28.41], [-4.77, 2.81, 26.08], [-3.13, 3.25, 23.74], [-4.34, 4.45, 21.36], [-0.31, 2.4, 30.74], [-1.48, 3.62, 28.41], [-1.95, 2.0, 26.08], [-0.3, 2.45, 23.74], [-1.51, 3.69, 21.38], [-5.24, 1.18, 30.74], [-6.41, 2.4, 28.41], [-6.88, 0.78, 26.08], [-5.19, 1.18, 23.73], [-6.45, 2.26, 21.39], [-2.42, 0.37, 30.74], [-3.59, 1.59, 28.41], [-4.06, -0.03, 26.08], [-2.37, 0.44, 23.78], [-3.47, 1.69, 21.37], [-8.76, 4.84, 30.74], [-0.78, 0.77, 28.41], [-1.25, 9.72, 26.08], [-8.73, 4.81, 23.78], [-0.54, 0.75, 21.44], [-7.35, -0.85, 30.74], [-8.52, 0.37, 28.41], [-8.99, -1.25, 26.08], [-7.34, -0.85, 23.72], [-8.66, 0.3, 21.41], [-4.53, -1.66, 30.74], [-5.71, -0.45, 28.41], [-6.18, -2.07, 26.08], [-4.53, -1.64, 23.74], [-5.65, -0.4, 21.38], [-1.71, 8.1, 30.74], [-2.89, -1.26, 28.41], [-3.36, 7.69, 26.08], [-1.76, 8.11, 23.8], [-2.77, -1.04, 21.48], [-8.05, 2.0, 30.74], [-0.07, 8.5, 28.41], [-0.54, 6.88, 26.08], [-8.03, 1.94, 23.78], [-0.12, 8.34, 21.54], [-6.64, -3.7, 30.74], [-7.82, -2.48, 28.41], [-8.29, -4.1, 26.08], [-6.67, -3.71, 23.72], [-7.79, -2.46, 21.37], [-3.83, 6.06, 30.74], [-5.0, 7.28, 28.41], [-5.47, 5.66, 26.08], [-3.89, 6.07, 23.76], [-5.09, 7.39, 21.39], [-5.94, 4.03, 30.74], [-7.11, 5.25, 28.41], [-7.58, 3.62, 26.08], [-5.93, 3.98, 23.75], [-7.06, 5.06, 21.4]], "relaxed_positions_A": [[-7.62, -0.88, 7.66], [-6.1, -1.76, 9.9], [-7.63, -2.64, 11.06], [-7.63, -0.88, 12.21], [-6.1, -1.76, 14.46], [-7.63, -0.88, 16.71], [-7.64, -2.64, 17.86], [-6.12, -1.78, 18.99], [-4.57, -0.88, 7.66], [-3.05, 8.81, 9.9], [-4.58, 7.93, 11.06], [-4.58, -0.88, 12.21], [-3.05, -1.76, 14.46], [-4.58, -0.89, 16.72], [-4.59, 7.91, 17.87], [-3.08, 8.76, 19.0], [-6.1, 1.76, 7.66], [-4.58, 0.88, 9.9], [-6.1, -0.0, 11.06], [-6.1, 1.76, 12.21], [-4.58, 0.88, 14.46], [-6.11, 1.77, 16.71], [-6.11, -0.0, 17.86], [-4.6, 0.88, 19.0], [-7.62, 4.4, 7.66], [-6.1, 3.52, 9.9], [-7.63, 2.64, 11.06], [-7.63, 4.4, 12.21], [-6.1, 3.52, 14.46], [-7.63, 4.42, 16.72], [-7.63, 2.66, 17.89], [-6.09, 3.55, 19.0], [-3.05, 1.76, 7.66], [-1.52, 0.88, 9.9], [-3.05, -0.0, 11.06], [-3.05, 1.76, 12.21], [-1.53, 0.88, 14.46], [-3.07, 1.76, 16.72], [-3.07, -0.02, 17.89], [-1.58, 0.9, 19.0], [-4.57, 4.4, 7.66], [-3.05, 3.52, 9.9], [-4.58, 2.64, 11.06], [-4.58, 4.4, 12.21], [-3.05, 3.52, 14.46], [-4.58, 4.41, 16.71], [-4.58, 2.64, 17.88], [-3.06, 3.52, 19.0], [-6.1, 7.05, 7.66], [-4.58, 6.17, 9.9], [-6.1, 5.29, 11.06], [-6.1, 7.05, 12.21], [-4.58, 6.17, 14.46], [-6.11, 7.05, 16.71], [-6.11, 5.3, 17.88], [-4.58, 6.14, 19.0], [-9.15, -3.53, 7.66], [-7.63, 6.17, 9.9], [-9.15, 5.29, 11.06], [-9.15, -3.52, 12.21], [-7.63, -4.41, 14.46], [-0.02, 1.77, 16.72], [-0.02, 0.02, 17.89], [-7.65, -4.37, 19.0], [-1.52, 4.4, 7.66], [-9.15, -1.76, 9.9], [-1.52, 2.64, 11.06], [-1.52, 4.4, 12.21], [0.0, 3.52, 14.46], [-1.53, 4.4, 16.72], [-1.54, 2.64, 17.88], [-9.16, -1.75, 19.0], [-3.05, 7.05, 7.66], [-1.52, 6.17, 9.9], [-3.05, 5.29, 11.06], [-3.05, 7.05, 12.21], [-1.53, 6.17, 14.46], [-3.05, 7.04, 16.72], [-3.04, 5.28, 17.88], [-1.49, 6.14, 19.0], [-9.15, 1.76, 7.66], [-7.63, 0.88, 9.9], [-9.15, -0.0, 11.06], [-9.15, 1.76, 12.21], [-7.63, 0.88, 14.46], [-9.15, 1.77, 16.73], [-9.14, 0.01, 17.87], [-7.59, 0.9, 19.0], [-1.52, 9.69, 7.66], [-9.15, 3.52, 9.9], [-1.52, 7.93, 11.06], [-1.52, 9.69, 12.21], [0.0, 8.81, 14.46], [-1.54, 9.69, 16.73], [-1.52, 7.92, 17.91], [-9.14, 3.56, 18.99], [-1.0, 5.24, 30.75], [-2.18, 6.46, 28.42], [-2.65, 4.83, 26.09], [-1.05, 5.28, 23.77], [-2.39, 6.62, 21.46], [-3.12, 3.21, 30.75], [-4.29, 4.42, 28.42], [-4.76, 2.8, 26.09], [-3.12, 3.25, 23.77], [-4.36, 4.47, 21.36], [-0.3, 2.39, 30.75], [-1.47, 3.61, 28.42], [-1.95, 1.99, 26.09], [-0.29, 2.46, 23.75], [-1.51, 3.7, 21.39], [-5.23, 1.17, 30.75], [-6.4, 2.39, 28.42], [-6.88, 0.77, 26.09], [-5.19, 1.18, 23.76], [-6.45, 2.25, 21.39], [-2.41, 0.36, 30.75], [-3.59, 1.58, 28.42], [-4.06, -0.04, 26.09], [-2.37, 0.44, 23.81], [-3.49, 1.71, 21.38], [-8.75, 4.83, 30.75], [-0.77, 0.76, 28.42], [-1.24, 9.71, 26.09], [-8.74, 4.81, 23.8], [-0.57, 0.79, 21.46], [-7.34, -0.86, 30.75], [-8.52, 0.36, 28.42], [-8.99, -1.26, 26.09], [-7.32, -0.86, 23.74], [-8.64, 0.28, 21.41], [-4.53, -1.67, 30.75], [-5.7, -0.46, 28.42], [-6.17, -2.08, 26.09], [-4.52, -1.65, 23.76], [-5.65, -0.4, 21.37], [-1.71, 8.09, 30.75], [-2.88, -1.27, 28.42], [-3.35, 7.68, 26.09], [-1.75, 8.11, 23.83], [-2.78, -1.02, 21.5], [-8.05, 1.99, 30.75], [-0.07, 8.49, 28.42], [-0.54, 6.87, 26.09], [-8.02, 1.94, 23.8], [-0.13, 8.34, 21.55], [-6.64, -3.71, 30.75], [-7.81, -2.49, 28.42], [-8.28, -4.11, 26.09], [-6.66, -3.72, 23.74], [-7.77, -2.48, 21.35], [-3.82, 6.05, 30.75], [-5.0, 7.27, 28.42], [-5.47, 5.65, 26.09], [-3.89, 6.06, 23.78], [-5.06, 7.39, 21.39], [-5.94, 4.02, 30.75], [-7.11, 5.24, 28.42], [-7.58, 3.62, 26.09], [-5.93, 3.98, 23.77], [-7.1, 5.05, 21.41]], "largest_force_eV_per_A": 0.02}, "run_times": ["structure search with the learned potential PET-MAD and D3 (161 atoms): 143 s on 16 vCPUs (AMD EPYC).", "r²SCAN+rVV10 relaxation of a slab in our DFT code, 5 runs (65 to 161 atoms): 84 to 591 s each on 16 vCPUs (AMD EPYC).", "r²SCAN+rVV10 single point of a slab in our DFT code, 5 runs (65 to 161 atoms): 92 to 478 s each on 16 vCPUs (AMD EPYC)."]}